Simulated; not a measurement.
{"formula": "MnPO4·H2O", "space_group": "C2/c", "property": "altermagnetism and spin splitting", "method": {"name": "r²SCAN+U (U = 1.7 eV on Mn)", "program": "dft", "known_error": "Its classing of a given order agreed with a second analysis for all 137 antiferromagnets in our tests, so it is as sure as the calculated order and structure."}, "notes": ["These values belong to the calculated collinear order, which may well not be the real one, and another order would have others.", "The remaining notes are on the crystal's structure and ground state.", "In our tests on oxides, the gap in r²SCAN with a U missed measured ones by 0.5 eV on average, and was about as often too wide as too narrow.", "r²SCAN+U can choose the wrong magnetic order, or give one to a crystal that really has none."], "values": {"is_altermagnet": false, "largest_spin_moment_within_a_sphere_μB": 3.34, "best_other_order_less_best_altermagnet_meV_per_magnetic_atom": -4.1}, "structure": {"cell": {"a": 6.864, "b": 7.574, "c": 7.396, "beta": 112.02}, "sites": [["Mn", "4c", 0.25, 0.25, 0], ["H", "8f", 0.088, 0.0238, 0.7033], ["P", "4e", 0, 0.4226, 0.25], ["O", "4e", 0, 0.8999, 0.25], ["O", "8f", 0.0368, 0.306, 0.0969], ["O", "8f", 0.1971, 0.461, 0.8452]], "relaxed_in": "r²SCAN+U (U = 1.7 eV on Mn)", "starting_structure": "a measured one from the Crystallography Open Database"}, "ground_state": {"method": "r²SCAN+U", "program": "dft", "energy_above_hull_meV_per_atom": 0, "magnetic_order": "antiferromagnetic"}, "notes_on_the_results": {"notes": ["In the calculated order, spins are opposed in all of the Mn–Mn pairs at 3.99 Å and in all at 5.11 Å. The real crystal's pattern can be another.", "It isn't an altermagnet, since a translation takes one spin's atoms to the other's, which makes the two spins' bands the same at every k-point. Of the orders that were searched, the best altermagnet lies 4.1 meV per Mn higher. That compares the best order of each sort on the structure and k-points of the search's rougher runs, and so leaves out what each gains by relaxing."]}}